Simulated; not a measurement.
{"formula": "Co4MnS8", "space_group": "C2/m", "property": "plasma frequency and Fermi velocity", "method": {"name": "r²SCAN", "program": "The DFT code and BoltzTraP2 26.3.1", "known_error": "In our tests on 28 metals, its plasma frequencies missed the measured ones by 13% in the median and were mostly too high, most of all in the magnets Fe and FeSn, at 1.7 and 2.6 times the measured."}, "notes": ["BoltzTraP2 interpolated the bands from 784 irreducible k-points. The sums over the Fermi surface are at 300 K, without spin–orbit coupling. The plasma frequency is Drude's, unscreened. All electrons are taken to have one mean free path λ, which isn't calculated. Correlations that make electrons heavier are left out.", "These are the figures of the magnetic order that is given, and can change much with that order.", "The remaining notes are on the crystal's structure and ground state.", "Without a U, r²SCAN can turn an insulating sulfide or selenide with moments into a metal, as r²SCAN did GaV₄S₈ in our tests, though most such metals had no gap in HSE06 either.", "r²SCAN can give a metal moments that are too large, or that the real one lacks, and can choose the wrong order."], "structure": {"cell": {"a": 10.463, "b": 6.701, "c": 7.741, "beta": 131.69}, "sites": [["Co", "4g", 0, 0.2632, 0], ["Co", "4i", 0.2646, 0, 0.5073], ["Mn", "2c", 0, 0, 0.5], ["S", "4i", 0.0222, 0, 0.8284], ["S", "4i", 0.4674, 0, 0.1654], ["S", "8j", 0.2228, 0.2457, 0.6696]], "relaxed_in": "r²SCAN", "starting_structure": "a calculated one from the Alexandria database"}, "values": {"plasma_frequency_eV": 1.79, "rms_fermi_velocity_1e5_m_per_s": 2.22, "resistivity_times_mean_free_path_1e-16_ohm_m2": 37.7, "lowest_plasma_frequency_eV": 1.7, "highest_plasma_frequency_eV": 1.91, "resistivity_times_mean_free_path_along_best_axis_1e-16_ohm_m2": 33.5, "resistivity_times_mean_free_path_along_worst_axis_1e-16_ohm_m2": 42.1, "spin_polarisation_of_current_percent": 58}, "ground_state": {"method": "r²SCAN", "program": "dft", "energy_above_hull_meV_per_atom": 57, "magnetic_order": "ferromagnetic"}, "notes_on_the_results": {"notes": ["The plasma frequency is 1.91 eV at 4° from a, 1.74 at 4° from the normal to the ab plane and 1.70 along b, with a root mean square of 1.79.", "The resistivity times λ is 33.5 × 10⁻¹⁶ Ω m² at 13° from a, 38.4 at 13° from the normal to the ab plane and 42.1 along b, with a harmonic mean of 37.7.", "The mean plasma frequency is 1.59 eV for the majority spin and 0.82 eV for the minority spin, which add in squares. In these sums the two spins have 0.24 and 0.15 states per eV and atom, with root-mean-square velocities of 2.51 and 1.65 × 10⁵ m/s. With one relaxation time, the current's spin polarisation is 58%, in favour of the majority spin."]}, "run_times": {"this_property": ["r²SCAN single point with band energies, 6 runs (13 atoms, 448 k-points, spin-polarised): from 27 s (bands at 106 k-points) to 58 s (bands at 320 k-points) on 16 vCPUs (AMD EPYC), summing to 4.2 min.", "BoltzTraP2, band interpolation and Boltzmann transport, 3 runs (13 atoms, 11 bands): from 4 s (106 irreducible k-points) to 6 s (784 irreducible k-points) on 4 vCPUs (Intel Xeon), summing to 14 s.", "Together these used 68 vCPU-minutes."]}}